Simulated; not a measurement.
{"formula": "Cs2TlBr5", "space_group": "Pnma", "property": "surface energy and band edges", "of": {"face": "(1 0 0)", "termination": "Cs, with 3 Br at 0.48 Å beneath it as cut"}, "method": {"name": "r²SCAN+rVV10 on a slab, with HSE06 for the band edges that are marked so", "program": "dft", "known_error": "In our tests on ten faces, ionisation energies were on average 0.4 eV off in HSE06 and 0.8 in r²SCAN, and up to 1.1 and 1.7 too low (MgO), and seven faces' affinities 0.3 and 0.4 eV off on average, and up to 0.9 and 1.2; the surface energy is untested."}, "notes": ["The band edges are the crystal's own, and leave out the face's states in the gap.", "The cut breaks 11.0 Cs–Br (3.58 to 4.27 Å) bonds per nm², for the two new faces together.", "The slab is bare and stoichiometric. A learned potential (PET-OMat) chose its cut and starting positions, from which r²SCAN+rVV10 relaxed it, with its middle held. A reconstruction may have been missed.", "The remaining notes are on the crystal's structure and ground state.", "The gap of a halide in r²SCAN+rVV10 is typically 25 to 35% too narrow, by our tests."], "values": {"surface_energy_J_per_m2": 0.19, "ionisation_energy_eV": 6.03, "electron_affinity_eV": 4.6, "ionisation_energy_hse06_eV": 6.4, "electron_affinity_hse06_eV": 4.33, "gap_at_face_eV": 1.18, "filled_surface_states_above_valence_top_eV": 0.24, "tensile_surface_stress_averaged_over_directions_N_per_m": 0.0, "outer_atoms_move_out_from_slab_middle_A": {"Cs": 0.0}}, "structure": {"cell": {"a": 13.193, "b": 7.773, "c": 23.323}, "sites": [["Cs", "4c", 0.0346, 0.25, 0.2303], ["Cs", "4c", 0.2273, 0.25, 0.6877], ["Cs", "4c", 0.3799, 0.25, 0.4662], ["Cs", "4c", 0.3833, 0.25, 0.9015], ["Tl", "4c", 0.0565, 0.25, 0.8608], ["Tl", "4c", 0.3966, 0.25, 0.0889], ["Br", "4c", 0.0898, 0.25, 0.3848], ["Br", "4c", 0.1398, 0.25, 0.969], ["Br", "4c", 0.3047, 0.25, 0.1871], ["Br", "4c", 0.472, 0.25, 0.7555], ["Br", "8d", 0.0823, 0.5066, 0.1068], ["Br", "8d", 0.1348, 0.0347, 0.5356], ["Br", "8d", 0.1893, -0.0009, 0.8252]], "relaxed_in": "r²SCAN+rVV10", "starting_structure": "a measured one from the Crystallography Open Database", "slab": {"atoms": 128, "thickness_A": 26.4, "surface_cell": {"a": 7.77, "b": 23.32, "gamma": 90.0}}}, "ground_state": {"method": "r²SCAN+rVV10", "program": "dft", "energy_above_hull_meV_per_atom": 5, "magnetic_order": "none"}, "notes_on_the_results": {"notes": ["The values leave out spin–orbit coupling, which takes the crystal's gap from 1.43 to 1.38 eV, and can move both band edges.", "Another cut of this face gives 0.25 J/m²."]}, "run_times": {"this_property": ["The learned potential PET-OMat, first guess at the structure, which DFT may not use (64 atoms): 9 s on 4 vCPUs (Intel Xeon).", "The learned potential PET-OMat, screening and relaxations of candidate slabs, 4 runs: from 2.9 min (at most 128 atoms, 1 face) to 23 min (at most 128 atoms, 13 faces) on 16 vCPUs, summing to 37 min.", "r²SCAN+rVV10 relaxation in a fixed cell, 10 runs (cell with vacuum): from 55 s (64 atoms, 3 k-points, 7 steps) to 9.4 min (128 atoms, 10 k-points, 7 steps) on 16 vCPUs, summing to 30 min.", "r²SCAN+rVV10 single point, 15 runs: from 31 s (64 atoms, 2 k-points, cell with vacuum) to 9.4 min (128 atoms, 21 k-points, cell with vacuum) on 16 vCPUs, summing to 34 min.", "r²SCAN+rVV10 single point, 3 runs (64 atoms): from 25 s (12 k-points) to 37 s (24 k-points) on 16 vCPUs (AMD EPYC), summing to 95 s.", "r²SCAN+rVV10 single point (64 atoms, 6 k-points): 38 s on 4 vCPUs (Intel Xeon 6975P-C).", "r²SCAN+rVV10 single point with band energies, 7 runs: from 16 s (64 atoms, 6 k-points, bands at 1 k-point) to 15 min (128 atoms, 3 k-points, bands at 10 k-points, cell with vacuum) on 16 vCPUs, summing to 41 min.", "HSE06 single point (64 atoms, 4 k-points): 82 s on 32 vCPUs (AMD EPYC).", "HSE06 single point, 5 runs (64 atoms, cell with vacuum): from 2.6 min to 10 min (both of those: 2 k-points) on 16 vCPUs (Intel Xeon), summing to 25 min.", "r²SCAN+rVV10 relaxation in a fixed cell (64 atoms, 3 k-points, cell with vacuum, 7 steps): 6 s on one H100 GPU.", "Together these used 46 vCPU-hours and 6 s of an H100.", "These runs were for 5 cuts of its faces together."]}}